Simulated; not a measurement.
{"formula": "ScRhIr2B", "space_group": "P4/mmm", "property": "optical response and colour of a metal", "method": {"name": "r²SCAN", "program": "dft", "known_error": "In our tests on 21 metals, its reflectance near 633 nm missed the measured one by 4 percentage points in the median, but by 19 to 28 in copper, TiN and AuAl₂, and in an earlier test by 38 in VN."}, "notes": ["The spectrum is that of independent particles, without local fields or spin–orbit coupling. The free electrons' damping isn't calculated, but taken as 0.1 eV. The transitions between bands are smeared by 0.1 eV, and their lifetimes, which would smooth peaks and dips, are left out.", "A reflectance is a flat surface's at normal incidence, and the colour is that of its mirror reflection in daylight. They and ε are means over polarisations. The film is free-standing and has that mean ε, and the sunlight is AM1.5G. The sphere is far smaller than the wavelength, and a value for a range is a mean over photon energy.", "The lowest plasmon is taken as the first energy at which ε₁ rises through zero with an ε₂ under 2, or under 5 if that zero is sharp. The strongest peak of energy loss can lie far higher. Over 8 eV ε₁ often grazes zero, so the plasmon can be many eV wide, and another zero could have counted. Its energy hasn't been tested against measurement."], "structure": {"cell": {"a": 4.107, "c": 4.112}, "sites": [["Sc", "1a", 0, 0, 0], ["Rh", "1c", 0.5, 0.5, 0], ["Ir", "2e", 0, 0.5, 0.5], ["B", "1d", 0.5, 0.5, 0.5]], "relaxed_in": "r²SCAN", "starting_structure": "a calculated one from the Alexandria database"}, "values": {"unscreened_plasma_energy_of_free_electrons_eV": 3.82, "polarisation_of_plasmon_and_onset": "none, as they are those of the mean ε", "lowest_plasmon_eV": 14.49, "interband_onset_eV": null, "reflectance_percent": {"450 nm": 55, "550 nm": 49, "633 nm": 50, "650 nm": 50}, "permittivity_at_633_nm": {"ε1": 11, "ε2": 23}, "interband_ε2": {"0.5 eV": 21, "0.75 eV": 16, "1 eV": 15, "1.25 eV": 19, "1.5 eV": 16, "2 eV": 22, "3 eV": 24, "5 eV": 12}, "colour_CIELAB": {"L*": 76, "a*": 2, "b*": -4, "C*": 5}, "sunlight_absorbed_by_an_opaque_piece_percent": 49, "daylight_through_a_10_nm_film_percent": 21, "width_of_hyperbolic_range_eV": 0.0, "absorption_of_a_small_sphere_in_water_um2_per_um3": {"400 to 700 nm": 8.5, "700 to 1350 nm": 4.0}, "mean_interband_ε2_from_800_to_2500_nm": 17}, "ground_state": {"method": "r²SCAN", "program": "dft", "energy_above_hull_meV_per_atom": 51, "magnetic_order": "none"}, "notes_on_the_results": {"notes": ["The mean ε₁ first rises through zero at 0.74 eV, but with an ε₂ of 20 that is too damped to count as a plasmon. The lowest zero that is sharp, or has little loss, is the plasmon at 14.49 eV.", "Up to 8 eV, the mean ε₂ of the transitions between bands has local peaks of 25 at 1.8 eV and 25 at 2.8 eV. It is already over 1 at 0.3 eV, the lowest energy that is looked at, so no onset is given. A clear window, in which it stays under 1 just above the plasmon, is looked for only where the plasmon lies under 5 eV.", "At 633 nm, by axis, ε is 13 + 15i across c and 7.5 + 38i along c. Depending on the polarisation, it reflects 44% across c and 61% along c, a contrast of 16 points by the unrounded values.", "The absorption of a small sphere of it in water has no strong, clear peak between 0.5 and 5 eV, but rises to 45 μm² per μm³ by 5 eV. The sphere's plasmon needs ε₁ near −3.5 and a small ε₂.", "From 2.57 eV to 2.97 eV, ε₁ is negative for one polarisation and positive for another, and that is the widest of several such stretches. But to count as hyperbolic it has to be larger in size than ε₂ in both, and no such range is 0.05 eV wide. Within that stretch it comes nearest at 2.80 eV, where ε is 13 + 29i across c and −2.7 + 18i along c."]}, "run_times": {"this_property": ["r²SCAN single point with independent-particle optics (5 atoms, 864 k-points, 76 bands, k·p interpolation between the k-points): 44 s on 4 vCPUs (AMD EPYC)."]}}